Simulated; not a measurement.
{"formula": "RbK2HgF6", "space_group": "P2_1/c", "property": "magnetic ground state among collinear orders", "method": {"name": "r²SCAN", "program": "dft", "known_error": "On insulators without a U in our tests, it told rightly whether a magnet has a net moment or is an antiferromagnet in 124 of 135, missed measured ordered moments by 0.4 μB on average, and gave an order to 9 of 22 that really have none. Its competing phases and elements may have used any of our builds. Put on one zero, their energies agreed within 0.13 meV per atom in nine of ten, but about one magnetic run in fifty ended in another state."}, "notes": ["The moments are spins alone, and a site's is that within a sphere whose radius is about 0.4 of its atom's shortest bond.", "A label such as F1 counts that element's sites, in the structure's order.", "The values with spin–orbit coupling rest on a further run, with no atom moved and the spins started along c. All the others leave it out."], "caution": "Some of these results are doubtful; see the notes after them.", "structure": {"cell": {"a": 6.36, "b": 6.805, "c": 10.632, "beta": 123.36}, "sites": [["Rb", "2a", 0, 0, 0], ["K", "4e", 0.2083, 0.0512, 0.7339], ["Hg", "2d", 0.5, 0, 0.5], ["F", "4e", 0.1967, 0.1641, 0.4703], ["F", "4e", 0.2099, 0.7371, 0.3906], ["F", "4e", 0.4212, 0.0924, 0.2898]], "relaxed_in": "r²SCAN", "starting_structure": "a calculated one from the Alexandria database"}, "values": {"magnetic_order": "antiferromagnetic", "kind_of_order_is_decided_in_this_method": false, "net_moment_μB_per_formula_unit": 0.0, "site_moments_μB": {"Hg": [0.34, -0.34], "F1": [0.16, -0.16], "F3": [0.17, -0.17]}, "with_spin_orbit": {"sizes_of_spin_moments_μB": {"Hg": 0.34, "F": {"from": 0.01, "to": 0.16}}}, "without_it_on_the_same_k_points": {"sizes_of_spin_moments_μB": {"Hg": 0.34, "F": {"from": 0.01, "to": 0.17}}}, "list_of_orders": [{"order": "the ground state's order (spins opposed in none of the Hg–Hg pairs at 6.31 Å, all at 6.36 Å and none at 6.81 Å)", "energy_meV_per_magnetic_atom": -0.5}, {"order": "spins opposed in half of the Hg–Hg pairs at 6.31 Å, none at 6.36 Å and all at 6.81 Å", "energy_meV_per_magnetic_atom": -0.3}, {"order": "spins opposed in half of the Hg–Hg pairs at 6.31 Å, all at 6.36 Å and none at 6.81 Å", "energy_meV_per_magnetic_atom": -0.3}, {"order": "spins opposed in all of the Hg–Hg pairs at 6.31 Å, all at 6.36 Å and none at 6.81 Å", "energy_meV_per_magnetic_atom": -0.2}, {"order": "parallel spins", "energy_meV_per_magnetic_atom": 0}]}, "ground_state": {"method": "r²SCAN", "program": "dft", "energy_above_hull_meV_per_atom": 14}, "notes_on_the_results": {"notes": ["By their coarse meshes of k-points, the list's energies can be several meV off.", "The lowest orders that were compared lie within 1 meV per magnetic atom of each other, so in this method the crystal would order only below about 10 K, if at all, unless other pairs of spins couple more strongly.", "The magnetic order is undecided, since the lowest states are too close to rank with confidence. One of them has a net moment of 1.0 μB per formula unit, and the values are for another. Spins are parallel out to 6.31 Å, and opposed in all of the Hg–Hg pairs at 6.36 Å and in all at 6.57 Å. The spins form alternating (100) layers, 5.3 Å apart. With its spins parallel, the net moment is 1.00 μB per formula unit, which counts the spin outside the spheres too.", "This is the lowest state found from nine collinear starts. The list's distances and energies, per Hg, are from rougher runs with fewer k-points, on the structure relaxed from parallel spins. With the full k-points, and relaxed only where that promised a gain, this state lies 0.5 meV per Hg below parallel spins. Relaxing this order promised next to no gain, so its structure is the one to which the parallel start relaxed. The gap depends on the order: in r²SCAN and on the same k-points, another state, with a net moment of 1.0 μB per formula unit, has a gap that is 0.11 eV narrower. The list leaves out further states, from +0.1 up.", "In r²SCAN, a gap as narrow as this crystal's is often half the real one, or less."]}}